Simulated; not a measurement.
{"formula": "AgCuIrO4", "space_group": "Imma", "property": "magnetocrystalline anisotropy and orbital moments", "method": {"name": "r²SCAN with spin–orbit coupling, by second variation with a local stand-in for r²SCAN's exchange–correlation kernel in the spins' response", "program": "dft", "known_error": "On 20 ferromagnetic metals in our tests, given their measured structures and orders, it had the measured easy direction for 15 and the anisotropy constant within a factor of two for 10, but another order can reverse its sign."}, "notes": ["These values belong to the calculated collinear order, which may well not be the real one, and another order would have others.", "The finest k-mesh has 1,960 points, with 102 empty bands and a smearing of 0.1 eV.", "An element's sites are numbered as they come in the structure.", "The remaining notes are on the crystal's structure and ground state.", "The magnetic orders were compared without spin–orbit coupling, which is strong on Ir, and can change which is lowest.", "r²SCAN+U can choose the wrong magnetic order, or give one to a crystal that really has none."], "caution": "The crystal's structure or ground state is in some doubt; see the notes after the results.", "values": {"anisotropy_constant_MJ_per_m3": null}, "structure": {"cell": {"a": 5.659, "b": 6.187, "c": 9.848}, "sites": [["Ag", "4e", 0, 0.25, 0.6707], ["Cu", "4c", 0.25, 0.25, 0.25], ["Ir", "4a", 0, 0, 0], ["O", "8h", 0, 0.0452, 0.1977], ["O", "8i", 0.2187, 0.25, 0.9881]], "relaxed_in": "r²SCAN+U (U = 3 eV on Cu)", "starting_structure": "a calculated one from the Alexandria database"}, "ground_state": {"method": "r²SCAN+U", "program": "dft", "energy_above_hull_meV_per_atom": 48, "magnetic_order": "ferrimagnetic"}, "notes_on_the_results": {"notes": ["None of the figures below is given as a value, since it is an oxide or a halide that comes out as a metal, which is often false and then spoils the anisotropy.", "Spin–orbit coupling is added to the collinear state by second variation. In r²SCAN the spin moments within atomic spheres are Ag 0.08, Cu −0.42, Ir 0.61, O2 0.19 μB. This calculation leaves out the U, so its moments and gap differ from the ground state's. The net spin moment gives μ₀M = 0.13 T. The magnetic atoms are taken to be those of Cu and Ir.", "The easiest direction comes out as b. Spins along a cost 1.27 meV per magnetic atom more, and along c, the hardest, 14.17. The barrier between the first two is K = 4.72 MJ/m³, to within about 1.27 from the k-points and their smearing.", "Orbital moments within atomic spheres, in second variation, with the spins along b and then along a, and positive where parallel to the atom's spin: Ag −0.001 and −0.005; Cu 0.015 and 0.023; Ir 0.235 and 0.067; O1 −0.005 and −0.010; O2 0.034 and 0.023 μB.", "In the calculated order, spins are parallel out to 3.09 Å, and opposed in all of the Cu–Ir pairs at 3.23 Å. The real crystal's pattern can be another.", "The remaining notes are on the crystal's structure and ground state.", "The crystal comes out as a metal with its U, which suits insulators: a U favours moments, and an order of charges or orbitals that would open a gap can be missed.", "Spin–orbit coupling takes the ground state's density of states at the Fermi level from 0.34 to 0.55 per eV per atom. So large a change may come from a sharp peak, and is then unreliable."]}, "run_times": {"this_property": ["r²SCAN single point with force-theorem magnetic anisotropy, 2 runs (14 atoms, 245 k-points, spin-polarised): 63 s and 2.4 min (1,960-point k-mesh for the non-self-consistent bands) on 16 vCPUs (AMD EPYC).", "pymatgen, Ewald sums of magnetic dipoles: 1 s on 4 vCPUs (AMD EPYC).", "Together these used 55 vCPU-minutes."]}}